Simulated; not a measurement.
{"formula": "Zn2(AsO4)(OH)", "space_group": "P-1", "property": "electric field gradients and quadrupole couplings", "method": {"name": "r²SCAN", "program": "dft", "known_error": "In our tests on 74 crystals, 83 quadrupole couplings of various elements lay typically 10% from the measured ones, and within 25% four times in five, though small ones can be far off."}, "notes": ["The gradients are for atoms at rest. Vzz is the tensor's principal value of largest size. A coupling is the size of eQVzz/h, for the isotope's tabulated quadrupole moment Q (Stone, IAEA, INDC(NDS)-0833, 2021). A site's number counts its element's sites in the structure's order.", "Our tests had no ²H. Where water or a CH₃, NH₃ or NH₄ group turns, a measured coupling is an average, and can be far smaller.", "The remaining notes are on the crystal's structure and ground state.", "The gap in r²SCAN is typically 20 to 30% too narrow, by our tests."], "caution": "Some of these results are doubtful; see the notes after them.", "structure": {"cell": {"a": 5.623, "b": 5.815, "c": 6.728, "alpha": 76.57, "beta": 75.97, "gamma": 87.93}, "sites": [["Zn", "2i", 0.0217, 0.2339, 0.3127], ["Zn", "2i", 0.3929, 0.7499, 0.9996], ["H", "2i", 0.4261, 0.4046, 0.3121], ["As", "2i", 0.1687, 0.2539, 0.7748], ["O", "2i", 0.045, 0.7523, 0.996], ["O", "2i", 0.0553, 0.1115, 0.6242], ["O", "2i", 0.2384, 0.5349, 0.6414], ["O", "2i", 0.3526, 0.3906, 0.1983], ["O", "2i", 0.4231, 0.1171, 0.8332]], "relaxed_in": "r²SCAN", "starting_structure": "a measured one from the Crystallography Open Database"}, "values": {"sites": {"Zn1": {"Vzz_1e21_V_per_m2": 3.08, "asymmetry": 0.63, "isotope": "67Zn", "quadrupole_coupling_size_MHz": 9.09, "highest_NQR_line_MHz": 2.56}, "Zn2": {"Vzz_1e21_V_per_m2": -4.02, "asymmetry": 0.87, "isotope": "67Zn", "quadrupole_coupling_size_MHz": 11.9, "highest_NQR_line_MHz": 3.2}, "H": {"Vzz_1e21_V_per_m2": 3.83, "asymmetry": 0.03, "isotope": "2H", "quadrupole_coupling_size_MHz": 0.265, "highest_NQR_line_MHz": 0.2}, "As": {"Vzz_1e21_V_per_m2": -2.61, "asymmetry": 0.63, "Vzz_axis": "towards a neighbouring O", "isotope": "75As", "quadrupole_coupling_size_MHz": 19.6, "highest_NQR_line_MHz": 10.5}, "O1": {"Vzz_1e21_V_per_m2": 12.5, "asymmetry": 0.77, "isotope": "17O", "quadrupole_coupling_size_MHz": 7.74, "highest_NQR_line_MHz": 2.12}, "O2": {"Vzz_1e21_V_per_m2": 12.6, "asymmetry": 0.44, "isotope": "17O", "quadrupole_coupling_size_MHz": 7.78, "highest_NQR_line_MHz": 2.25}, "O3": {"Vzz_1e21_V_per_m2": 12.9, "asymmetry": 0.4, "isotope": "17O", "quadrupole_coupling_size_MHz": 7.96, "highest_NQR_line_MHz": 2.32}, "O4": {"Vzz_1e21_V_per_m2": 8.99, "asymmetry": 0.37, "isotope": "17O", "quadrupole_coupling_size_MHz": 5.56, "highest_NQR_line_MHz": 1.63}, "O5": {"Vzz_1e21_V_per_m2": 12.3, "asymmetry": 0.48, "isotope": "17O", "quadrupole_coupling_size_MHz": 7.59, "highest_NQR_line_MHz": 2.19}}}, "ground_state": {"method": "r²SCAN", "program": "dft", "energy_above_hull_meV_per_atom": 0, "magnetic_order": "none"}, "notes_on_the_results": {"notes": ["By Löwdin's projections, As's p orbital along the axis of Vzz holds 0.67 electrons, and the two across it 0.67 each on average. These counts move charge from anions to cations, so they compare only between sites with like neighbours, and to about 0.03 electron. In our tests an imbalance of under 0.2 electron followed the gradient poorly.", "Where the asymmetry is near 1, Vzz's sign and axis say little."]}, "run_times": {"this_property": ["r²SCAN single point with electric field gradients (18 atoms, 200 k-points): 9 s on 16 vCPUs (AMD EPYC).", "r²SCAN single point (18 atoms, 200 k-points): 13 s on 16 vCPUs (AMD EPYC).", "Together these used 5.9 vCPU-minutes."]}}